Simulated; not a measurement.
{"formula": "Rb11O5Br", "space_group": "C2/m", "property": "spin–orbit splittings at the band edges", "method": {"name": "r²SCAN with spin–orbit coupling", "program": "dft", "known_error": "In our tests on 11 semiconductors with no atom heavier than tellurium, r²SCAN's split-off energies were typically 5% under the measured ones (in Carrier and Wei, arXiv:cond-mat/0403409), while its gaps are usually too narrow, and its spin splittings have had only one test against measurement (Sakano et al., arXiv:1205.3005)."}, "notes": ["The bands, and so the gap, were made self-consistent with spin–orbit coupling, with no atom moved.", "The crystal has an inversion, which with time reversal keeps every level twofold, so no band's spins are split.", "Coordinates of k are in the reciprocal axes of the conventional cell."], "caution": "The crystal's structure or ground state is in some doubt; see the notes after the results.", "structure": {"cell": {"a": 10.98, "b": 12.835, "c": 7.219, "beta": 111.63}, "sites": [["Rb", "2a", 0, 0, 0], ["Rb", "4i", 0.3211, 0, 0.1466], ["Rb", "8j", 0.0814, 0.2269, 0.8153], ["Rb", "8j", 0.1996, 0.3716, 0.4333], ["O", "2d", 0, 0.5, 0.5], ["O", "8j", 0.1835, 0.1814, 0.1969], ["Br", "2c", 0, 0, 0.5]], "relaxed_in": "r²SCAN+rVV10", "starting_structure": "a calculated one from the Alexandria database"}, "values": {"r²SCAN_gap_without_the_coupling_eV": 0.81, "r²SCAN_gap_with_the_coupling_eV": 0.81, "valence_top_at": "zone-boundary point k = (1, 0, −0.5)", "conduction_bottom_at": "Γ", "valence_spin_splitting_meV": 0, "valence_spin_splitting_coefficient_α_eV_Å": 0, "conduction_spin_splitting_meV": 0, "conduction_spin_splitting_coefficient_α_eV_Å": 0}, "ground_state": {"method": "r²SCAN+rVV10", "program": "dft", "energy_above_hull_meV_per_atom": 73, "magnetic_order": "none"}, "notes_on_the_results": {"notes": ["Without the coupling, neither edge is a threefold level that lies clear of the other bands, so no split-off energy is given.", "The remaining notes are on the crystal's structure and ground state.", "The crystal's relaxation moved far from the starting structure.", "At its size, the gap in r²SCAN+rVV10 is typically 20 to 40% too narrow, by our tests, and can be under half the real one."]}, "run_times": {"this_property": ["r²SCAN single point (17 atoms, 24 k-points): 23 s on 4 vCPUs (Intel Xeon).", "r²SCAN single point (17 atoms, 80 k-points): 8 s on 16 vCPUs (Intel Xeon).", "r²SCAN single point with band energies, 2 runs (17 atoms, 60 k-points): 16 s (bands at 26 k-points) and 22 s (bands at 105 k-points) on 16 vCPUs (Intel Xeon).", "r²SCAN+SOC single point with band energies (17 atoms, 36 k-points, with a search for the band edges over many further k-points): 26 s on 16 vCPUs (Intel Xeon).", "Together these used 21 vCPU-minutes."]}}